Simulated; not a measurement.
{"formula": "ScGaO3", "space_group": "C2/c", "property": "surface energy and band edges", "of": {"face": "(1 0 0)", "termination": "Ga, with O at 0.55 Å beneath it as cut"}, "method": {"name": "r²SCAN on a slab, with HSE06 for the band edges that are marked so", "program": "dft", "known_error": "In our tests on ten faces, ionisation energies were on average 0.4 eV off in HSE06 and 0.8 in r²SCAN, and up to 1.1 and 1.7 too low (MgO), and seven faces' affinities 0.3 and 0.4 eV off on average, and up to 0.9 and 1.2; the surface energy is untested."}, "notes": ["The cut breaks 8.2 Ga–O (1.86 Å) bonds per nm², for the two new faces together.", "The slab is bare and stoichiometric. A learned potential (PET-OMat) chose its cut and starting positions, from which r²SCAN relaxed it, with its middle held. A reconstruction may have been missed.", "The remaining notes are on the crystal's structure and ground state.", "The gap in r²SCAN is typically 20 to 30% too narrow, by our tests."], "caution": "The crystal's structure or ground state is in some doubt; see the notes after the results.", "structure": {"cell": {"a": 9.752, "b": 9.09, "c": 5.386, "beta": 100.1}, "sites": [["Sc", "4e", 0, 0.0962, 0.25], ["Sc", "4e", 0, 0.7188, 0.25], ["Ga", "8f", 0.1953, 0.4077, 0.3], ["O", "8f", 0.1113, 0.0919, 0.6245], ["O", "8f", 0.1133, 0.2547, 0.1121], ["O", "8f", 0.138, 0.4244, 0.6116]], "relaxed_in": "r²SCAN", "starting_structure": "a calculated one from the Alexandria database", "slab": {"atoms": 100, "thickness_A": 24.0, "surface_cell": {"a": 5.39, "b": 9.09, "gamma": 90.0}}}, "values": {"surface_energy_J_per_m2": 1.17, "ionisation_energy_eV": 7.93, "electron_affinity_eV": 3.75, "ionisation_energy_hse06_eV": 8.77, "electron_affinity_hse06_eV": 3.47, "gap_at_face_eV": 4.19, "tensile_surface_stress_averaged_over_directions_N_per_m": -2.9, "outer_atoms_move_out_from_slab_middle_A": {"Ga": -0.78}}, "ground_state": {"method": "r²SCAN", "program": "dft", "energy_above_hull_meV_per_atom": 7, "magnetic_order": "none"}, "notes_on_the_results": {"notes": ["The remaining notes are on the crystal's structure and ground state.", "The crystal lies 7 meV per atom above another structure of this formula, one from the Materials Project in space group P6_3cm."]}, "run_times": {"this_property": ["The learned potential PET-OMat, first guess at the structure, which DFT may not use (20 atoms): 9 s on 4 vCPUs (AMD EPYC).", "The learned potential PET-OMat, screening and relaxations of candidate slabs, 4 runs: from 2.2 min (at most 128 atoms, 1 face) to 11 min (at most 128 atoms, 13 faces) on 16 vCPUs (AMD EPYC), summing to 26 min.", "r²SCAN relaxation in a fixed cell, 6 runs (cell with vacuum): from 17 s (40 atoms, 9 k-points, 6 steps) to 37 s (100 atoms, 6 k-points, 4 steps) on 16 vCPUs (AMD EPYC), summing to 2.4 min.", "r²SCAN single point, 7 runs (cell with vacuum): from 14 s (60 atoms, 6 k-points) to 35 s (100 atoms, 12 k-points) on 16 vCPUs (AMD EPYC), summing to 2.6 min.", "r²SCAN single point, 5 runs: from 14 s (20 atoms, 4×4×4 k-mesh) to 24 s (40 atoms, 4 k-points, cell with vacuum) on 4 vCPUs (AMD EPYC), summing to 89 s.", "r²SCAN single point with band energies, 3 runs (cell with vacuum): from 49 s (60 atoms, 16 k-points, bands at 20 k-points) to 74 s (100 atoms, 12 k-points, bands at 18 k-points) on 16 vCPUs (AMD EPYC), summing to 2.9 min.", "r²SCAN single point with band energies, 2 runs (20 atoms, bands at 1 k-point): 7 s (24 k-points) and 8 s (32 k-points) on 4 vCPUs (AMD EPYC).", "HSE06 single point with band energies (20 atoms, 24 k-points, bands at 1 k-point): 14 s on 16 vCPUs (AMD EPYC).", "HSE06 single point, 3 runs (cell with vacuum): from 30 s (40 atoms, 4 k-points) to 90 s (60 atoms, 6 k-points) on 16 vCPUs (AMD EPYC), summing to 2.6 min.", "Together these used 9.8 vCPU-hours.", "These runs were for 3 cuts of its faces together."]}}